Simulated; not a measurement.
{"formula": "Ba6Te3Se2S", "space_group": "C2/m", "property": "electric field gradients and quadrupole couplings", "method": {"name": "r²SCAN+rVV10", "program": "dft", "known_error": "In our tests on 74 crystals, 83 quadrupole couplings of various elements lay typically 10% from the measured ones, and within 25% four times in five, though small ones can be far off."}, "notes": ["The gradients are for atoms at rest. Vzz is the tensor's principal value of largest size. A coupling is the size of eQVzz/h, for the isotope's tabulated quadrupole moment Q (Stone, IAEA, INDC(NDS)-0833, 2021). A site's number counts its element's sites in the structure's order.", "Spin–orbit coupling is left out, which can move the gradients at and beside Te. In our tests it moved some heavy elements' by next to nothing, and Bi's in Bi₂Se₃ by over half.", "The remaining notes are on the crystal's structure and ground state.", "The gap in r²SCAN+rVV10 is typically 20 to 30% too narrow, by our tests.", "With spin–orbit coupling a gap in r²SCAN+rVV10 is usually too narrow, so it needn't be nearer the real one than the gap without."], "caution": "Some of these results are doubtful; see the notes after them.", "values": {"sites": {"Ba1": {"Vzz_1e21_V_per_m2": 0.63, "asymmetry": 0.33, "isotope": "137Ba", "quadrupole_coupling_size_MHz": 3.58, "highest_NQR_line_MHz": 1.82}, "Ba2": {"Vzz_1e21_V_per_m2": 0.39, "asymmetry": 0.72, "isotope": "137Ba", "quadrupole_coupling_size_MHz": 2.24, "highest_NQR_line_MHz": 1.22}, "Ba3": {"Vzz_1e21_V_per_m2": 0.8, "asymmetry": 0.93, "isotope": "137Ba", "quadrupole_coupling_size_MHz": 4.58, "highest_NQR_line_MHz": 2.6}, "Te1": {"Vzz_1e21_V_per_m2": 3.02, "asymmetry": 0.17}, "Te2": {"Vzz_1e21_V_per_m2": 3.04, "asymmetry": 0.02}, "Se": {"Vzz_1e21_V_per_m2": -1.46, "asymmetry": 0.31}, "S": {"Vzz_1e21_V_per_m2": -0.62, "asymmetry": 0.74, "Vzz_axis": "at 54° to its shortest bond (to Ba)", "isotope": "33S", "quadrupole_coupling_size_MHz": 1.04, "highest_NQR_line_MHz": 0.563}}}, "structure": {"cell": {"a": 20.895, "b": 4.782, "c": 9.597, "beta": 103.52}, "sites": [["Ba", "4i", 0.1607, 0, 0.5899], ["Ba", "4i", 0.1699, 0, 0.0751], ["Ba", "4i", 0.4974, 0, 0.2642], ["Te", "2a", 0, 0, 0], ["Te", "4i", 0.3324, 0, 0.6659], ["Se", "4i", 0.334, 0, 0.1678], ["S", "2c", 0, 0, 0.5]], "relaxed_in": "r²SCAN+rVV10", "starting_structure": "a calculated one from the Alexandria database"}, "ground_state": {"method": "r²SCAN+rVV10", "program": "dft", "energy_above_hull_meV_per_atom": 21, "magnetic_order": "none"}, "notes_on_the_results": {"notes": ["By Löwdin's projections, S's p orbital along the axis of Vzz holds 1.63 electrons, and the two across it 1.62 each on average. These counts move charge from anions to cations, so they compare only between sites with like neighbours, and to about 0.03 electron. In our tests an imbalance of under 0.2 electron followed the gradient poorly.", "Where the asymmetry is near 1, Vzz's sign and axis say little."]}, "run_times": {"this_property": ["r²SCAN+rVV10 single point with electric field gradients (12 atoms, 96 k-points): 17 s on 16 vCPUs (AMD EPYC).", "r²SCAN+rVV10 single point (12 atoms, 96 k-points): 28 s on 16 vCPUs (AMD EPYC).", "Together these used 12 vCPU-minutes."]}}